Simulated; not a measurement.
{"formula": "YZn11Si", "space_group": "C2/m", "property": "optical response and colour of a metal", "method": {"name": "r²SCAN", "program": "dft", "known_error": "In our tests on 21 metals, its reflectance near 633 nm missed the measured one by 4 percentage points in the median, but by 19 to 28 in copper, TiN and AuAl₂, and in an earlier test by 38 in VN."}, "notes": ["The spectrum is that of independent particles, without local fields or spin–orbit coupling. The free electrons' damping isn't calculated, but taken as 0.1 eV. The transitions between bands are smeared by 0.1 eV, and their lifetimes, which would smooth peaks and dips, are left out.", "A reflectance is a flat surface's at normal incidence, and the colour is that of its mirror reflection in daylight. They and ε are means over polarisations. The film is free-standing and has that mean ε, and the sunlight is AM1.5G. The sphere is far smaller than the wavelength, and a value for a range is a mean over photon energy.", "The lowest plasmon is taken as the first energy at which ε₁ rises through zero with an ε₂ under 2, or under 5 if that zero is sharp. The strongest peak of energy loss can lie far higher. Over 8 eV ε₁ often grazes zero, so the plasmon can be many eV wide, and another zero could have counted. Its energy hasn't been tested against measurement."], "structure": {"cell": {"a": 5.211, "b": 12.357, "c": 6.654, "beta": 112.89}, "sites": [["Y", "2a", 0, 0, 0], ["Zn", "2d", 0, 0.5, 0.5], ["Zn", "4e", 0.25, 0.25, 0], ["Zn", "8j", 0.1068, 0.3905, 0.2182], ["Zn", "8j", 0.184, 0.1782, 0.3548], ["Si", "2c", 0, 0, 0.5]], "relaxed_in": "r²SCAN", "starting_structure": "a calculated one from the Alexandria database"}, "values": {"unscreened_plasma_energy_of_free_electrons_eV": 5.26, "least_unscreened_plasma_energy_over_polarisations_eV": 4.64, "polarisation_of_plasmon_and_onset": "in the direction in which the crystal conducts best", "lowest_plasmon_eV": 13.25, "interband_onset_eV": null, "reflectance_percent": {"450 nm": 72, "550 nm": 71, "633 nm": 69, "650 nm": 69}, "permittivity_at_633_nm": {"ε1": -11, "ε2": 43}, "interband_ε2": {"0.5 eV": 75, "0.75 eV": 53, "1 eV": 49, "1.25 eV": 49, "1.5 eV": 49, "2 eV": 41, "3 eV": 19, "5 eV": 4.5}, "plasmonic_quality_−ε1/ε2_at_633_nm": 0.25, "colour_CIELAB": {"L*": 87, "a*": -1, "b*": -1, "C*": 1}, "sunlight_absorbed_by_an_opaque_piece_percent": 30, "daylight_through_a_10_nm_film_percent": 9, "width_of_hyperbolic_range_eV": 0.0, "absorption_of_a_small_sphere_in_water_um2_per_um3": {"400 to 700 nm": 7.5, "700 to 1350 nm": 2.8}, "mean_interband_ε2_from_800_to_2500_nm": 53}, "ground_state": {"method": "r²SCAN", "program": "dft", "energy_above_hull_meV_per_atom": 74, "magnetic_order": "none"}, "notes_on_the_results": {"notes": ["The free electrons' plasma energy is 5.26 eV (6.1 at 3° from a, 4.9 nearly perpendicular to the ab plane and 4.6 along b). The plasmon is given for light polarised in the direction in which the crystal conducts best. With the transitions between bands, the lowest plasmon lies at 13.25 eV, where that polarisation's ε₁ rises through zero and ε₂, with the free electrons' part, is 0.65.", "For light polarised in the direction in which the crystal conducts best, the ε₂ of the transitions between bands is already over 1 at 0.3 eV, the lowest energy that is looked at, so no onset is given. A clear window, in which it stays under 1 just above the plasmon, is looked for only where the plasmon lies under 5 eV.", "At 633 nm, depending on the polarisation, the reflectance runs from 67 to 73%, a contrast of 5 points by the unrounded values.", "The absorption of a small sphere of it in water has no strong, clear peak between 0.5 and 5 eV, but rises to 65 μm² per μm³ by 5 eV. The sphere's plasmon needs ε₁ near −3.5 and a small ε₂.", "From 0.85 eV to 1.72 eV, ε₁ is negative for one polarisation and positive for another. But to count as hyperbolic it has to be larger in size than ε₂ in both, and no such range is 0.05 eV wide. Within that stretch it comes nearest at 1.08 eV, where ε is −16 + 53i along a and 11 + 45i perpendicular to the ab plane."]}, "run_times": {"this_property": ["r²SCAN single point with independent-particle optics (13 atoms, 375 k-points, 141 bands, k·p interpolation between the k-points): 76 s on 16 vCPUs (AMD EPYC)."]}}